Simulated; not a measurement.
{"formula": "Ca5GaSi2", "space_group": "I4/mcm", "property": "relaxed structure and formation energy", "method": {"name": "r²SCAN", "program": "dft", "known_error": "On alloys and other crystals with few anions or none in our tests, it missed measured formation enthalpies by 0.05 eV per atom and volumes by 1.5% on average. Its competing phases and elements may have used any of our builds. Put on one zero, their energies agreed within 0.13 meV per atom in nine of ten, but about one magnetic run in fifty ended in another state."}, "notes": ["A learned potential took the relaxation's first steps, and DFT finished it. No distortion of lower symmetry was looked for, except any that an order of spins or orbitals brings, so the crystal may be unstable against one.", "The hull is built from a list of measured and predicted phases of these elements, in the same method. Most of those were relaxed by a learned potential and then loosely by DFT, which in a few left the potential's cell as it was.", "The states at the Fermi level are averaged over about 0.1 eV.", "A label such as Ca1 counts that element's sites, in the structure's order.", "The formation energy is relative to fcc Ca, α-Ga and diamond Si.", "Our list of phases has no other structure of this formula, so none was compared."], "caution": "Some of these results are doubtful; see the notes after them.", "structure": {"cell": {"a": 7.705, "c": 14.987}, "sites": [["Ca", "4c", 0, 0, 0], ["Ca", "16l", 0.1782, 0.6782, 0.1392], ["Ga", "4a", 0, 0, 0.25], ["Si", "8h", 0.3893, 0.8893, 0]], "relaxed_in": "r²SCAN", "before_relaxation": {"source": "a calculated one from the Alexandria database", "space_group": "I4/mcm", "cell": {"a": 7.719, "c": 14.968}, "sites": [["Ca", "4c", 0, 0, 0], ["Ca", "16l", 0.1779, 0.6779, 0.1398], ["Ga", "4a", 0, 0, 0.25], ["Si", "8h", 0.389, 0.889, 0]]}}, "values": {"formation_energy_eV_per_atom": -0.521, "energy_above_hull_meV_per_atom": 21, "cohesive_energy_eV_per_atom": 3.34, "band_gap_eV": 0.0, "states_at_fermi_level_per_eV_per_atom": 0.4, "unenhanced_sommerfeld_coefficient_mJ_per_K2_per_mol_of_atoms": 0.95, "density_g_per_cm3": 2.44, "volume_Å3_per_atom": 27.81, "magnetic_order": "antiferromagnetic", "kind_of_order_is_decided_in_this_method": true, "net_moment_μB_per_formula_unit": 0.0, "dimensions_of_bonding": 3, "is_polar": false, "nearest_neighbours_Å": {"Si–Si": 2.41, "Ca–Si": 3.09, "Ca–Ga": 3.29}, "neighbours": {"Ca1": "4 Si at 3.12 Å, 8 Ca at 3.52 Å and 2 Ga at 3.75 Å", "Ca2": "3 Si (2 at 3.09 and 1 at 3.11 Å), 2 Ga at 3.29 Å and 4 Ca (2 at 3.52, 1 at 3.67 and 1 at 3.88 Å)", "Ga": "10 Ca (8 at 3.29 and 2 at 3.75 Å)", "Si": "1 Si at 2.41 Å and 8 Ca (4 at 3.09, 2 at 3.11 and 2 at 3.12 Å)"}, "lowest_mixture_of_other_formulas": [{"formula": "Ca2Si", "space_group": "Pnma", "share_of_atoms": 0.703, "formation_energy_eV_per_atom": -0.544, "structure_is_from": "the Materials Project"}, {"formula": "Ca8Ga7", "space_group": "P2_13", "share_of_atoms": 0.234, "formation_energy_eV_per_atom": -0.519, "structure_is_by_analogy": true}, {"formula": "Ca2GaSi", "space_group": "Amm2", "share_of_atoms": 0.062, "formation_energy_eV_per_atom": -0.604, "structure_is_from": "the Materials Project"}], "energy_above_that_mixture_meV_per_atom": 21}, "notes_on_the_results": {"notes": ["The relaxed crystal is itself among the listed phases, one from Alexandria.", "DFT often gives a metal weak moments that the real one lacks, so this one's may not be real."]}, "run_times": {"relaxation_and_ground_state": ["The learned potential PET-MAD, first guess at the structure, which DFT may not use (16 atoms): 16 s on 4 vCPUs (AMD EPYC).", "r²SCAN single point, 4 runs (16 atoms): from 10 s (75 k-points, light settings) to 44 s (75 k-points, spin-polarised, light settings) on 4 vCPUs (AMD EPYC), summing to 96 s.", "r²SCAN single point, 8 runs (spin-polarised): from 13 s (16 atoms, 128 k-points, light settings) to 74 s (32 atoms, 64 k-points, light settings) on 16 vCPUs (AMD EPYC), summing to 3.9 min.", "r²SCAN relaxation (16 atoms, 5×5×5 k-mesh, spin-polarised, 5 steps): 24 s on 16 vCPUs (AMD EPYC).", "r²SCAN single point with band energies (32 atoms, 100 k-points, bands at 45 k-points, spin-polarised): 70 s on 16 vCPUs (AMD EPYC).", "Together these used 95 vCPU-minutes."]}}